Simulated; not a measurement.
{"formula": "ZrS2", "space_group": "P-3m1", "property": "the electronic and static permittivities, Born charges and optical vibrations at Γ", "method": {"name": "the dielectric response, starting from the crystal as relaxed in PBE", "program": "our DFT code", "run_in": "PBE", "as_run": ["Our DFT code calculated the response to a field and the vibrations at Γ by perturbation theory in PBE, for the relaxed crystal. The k-mesh may be coarse for the vibrations. It wasn't refined further, since a small error in their forces would change the static permittivity by under 4%."], "by_quantity": ["birefringence: PBE, of the electrons alone, at long wavelengths; in size", "refractive index: PBE, of the electrons alone, at long wavelengths"], "in_general": "Perturbation theory gives the electronic permittivity and, except in most magnets, the Born charges. Where it can't take the ground state's functional, another stands in. Harmonic vibrations give the ions' part. Against measurements, r²SCAN's electronic permittivity was typically 5% off (HSE06's 2%), at worst 31% high or 66% low, and the top frequency 3%. Across 120 crystals, r²SCAN's static permittivity was typically 4% off below 20, and 21% above. Our DFT code gives the electrons' response and force constants. A repeat uses VASP. Our own scripts take slopes where runs give only forces or Berry phases, impose symmetry and sum rules, find the modes, and apply Gonze and Lee's formulas."}, "notes": ["Our DFT code calculated the response to a field and the vibrations at Γ by perturbation theory in PBE, for the relaxed crystal. The k-mesh may be coarse for the vibrations. It wasn't refined further, since a small error in their forces would change the static permittivity by under 4%."], "values": {"electronic_permittivity": 7.55, "static_permittivity": 33.0, "refractive_index": 2.748, "birefringence": 1.252, "lowest_optical_vibration_at_Γ_in_cm⁻¹": 145, "highest_vibration_at_Γ_without_the_longitudinal_shift_in_cm⁻¹": 319, "highest_vibration_at_Γ_with_the_longitudinal_shift_in_cm⁻¹": 333}, "structure": {"cell": {"a": 3.685, "c": 6.767}, "sites": [["Zr", "1a", 0, 0, 0], ["S", "2d", "1/3", "2/3", 0.214]], "relaxed_in": "PBE", "starting_structure": "a calculated one from the Materials Project"}, "notes_on_the_results": {"notes": ["Electronic permittivity ε∞, with the ions held: 9.62 in the plane of a and b and 3.42 along c, with a mean of 7.55. Well below the gap and above the vibrations, the mean gives a refractive index of 2.748, and the birefringence is 1.252, with the lower index for a field along c.", "Born charges in e, as means over directions: Zr +5.10 (principal values +1.35, +6.97 and +6.97), S −2.55 (principal values −3.48, −3.48 and −0.68).", "Static permittivity, with the ions free and the cell held: 47.7 in the plane of a and b and 3.71 along c, with a mean of 33.0. Of the 25.5 that the ions add to the mean, 25.4 comes from the vibration at 145 cm⁻¹ (kinetic energy 59% S and 41% Zr). The polar vibrations' mean frequency, weighted by what each adds and taken over inverse squares, is 145 cm⁻¹.", "Optical vibrations at Γ, without the longitudinal shift, in cm⁻¹: 145* (×2), 243 (×2), 304, 319*. Those marked * are infrared-active. The lowest one's kinetic energy is 59% S and 41% Zr, and the highest one's 59% S and 41% Zr. With the field that a long polar wave brings, the highest frequency in any direction is 333 cm⁻¹."]}, "run_times": {"this_calculation": ["Our DFT code, PBE DFPT Γ-point phonons, permittivity and Born charges with their ground state (3 atoms, 243 k-points, 864-point k-mesh for the field's response in a reduced basis, 2,592-point k-mesh for the sum of the electric susceptibility): 47 s on 4 vCPUs (Intel Xeon)."]}}